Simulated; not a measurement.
{"formula": "BaLaScO4", "space_group": "I4mm", "property": "band gap under pressure", "method": {"name": "r²SCAN, from cells of slightly less and more volume with the shape and atoms relaxed, at 0 K", "program": "dft", "known_error": "In our tests of r²SCAN on nine mostly stiff crystals without moments, the gap's dE/d ln V was on average 1.0 eV from the measured one and its dE/dP 7 meV per GPa, though a soft crystal's error per GPa can be many times that."}, "notes": ["The remaining notes are on the crystal's structure and ground state.", "The gap in r²SCAN is typically 20 to 30% too narrow, by our tests."], "caution": "Some of these results are doubtful; see the notes after them.", "values": {"gap_slope_with_pressure_meV_per_GPa": -13.6, "gap_slope_with_log_volume_eV": 1.73, "least_direct_gap_slope_with_log_volume_eV": 1.03, "hydrostatic_bulk_modulus_GPa": 127}, "structure": {"cell": {"a": 4.08, "c": 12.904}, "sites": [["Ba", "2a", 0, 0, 0], ["La", "2a", 0, 0, 0.2857], ["Sc", "2a", 0, 0, 0.6454], ["O", "2a", 0, 0, 0.4697], ["O", "2a", 0, 0, 0.8097], ["O", "4b", 0, 0.5, 0.1585]], "relaxed_in": "r²SCAN", "starting_structure": "a calculated one from the Alexandria database"}, "ground_state": {"method": "r²SCAN", "program": "dft", "energy_above_hull_meV_per_atom": 47, "band_gap_eV": 3.38, "magnetic_order": "none"}, "notes_on_the_results": {"notes": ["With 2% less and more volume (steps of 0.02 in ln V), and the shape and atoms relaxed, the pressure changes by +2.68 and −2.41 GPa, which is a bulk modulus of 127 GPa. Each 1% of volume changes a by 0.37% and c by 0.26%.", "The r²SCAN gap changes by −34 meV when squeezed and by +36 meV when stretched, so dE/d ln V is 1.73 eV and dE/dP is −13.6 meV per GPa.", "The least direct gap changes by −20 meV when squeezed and by +21 meV when stretched, so its dE/d ln V is 1.03 eV and its dE/dP is −8.1 meV per GPa.", "Its elastic constants didn't settle whether the structure is mechanically stable, and these results are for it with its symmetry kept."]}, "run_times": {"this_property": ["r²SCAN relaxation in a fixed cell, 5 runs (7 atoms, 400 k-points): from 18 s (2 steps) to 34 s (6 steps) on 4 vCPUs (AMD EPYC), summing to 2.3 min.", "r²SCAN single point with band energies, 3 runs (7 atoms, 100 k-points): from 8 s (bands at 40 k-points) to 9 s (bands at 41 k-points) on 4 vCPUs (AMD EPYC), summing to 25 s.", "Together these used 11 vCPU-minutes."]}}